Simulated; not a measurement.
{"formula": "Tl2NiCo3F12", "space_group": "C2/m", "property": "relaxed structure and formation energy", "method": {"name": "r²SCAN+U (U = 2.4 eV on Ni and 2.3 eV on Co)", "program": "our DFT code", "known_error": "On oxides and halides with a U in our tests, it missed measured formation enthalpies by 0.03 eV per atom and volumes by 1% on average. Its competing phases and elements may have used any of our builds. Put on one zero, their energies agreed within 0.13 meV per atom in nine of ten, but about one magnetic run in fifty ended in another state."}, "notes": ["DFT took every step of the relaxation. No distortion of lower symmetry was looked for, except any that an order of spins or orbitals brings, so the crystal may be unstable against one.", "The values with spin–orbit coupling rest on a further run, with no atom moved and the spins started along c. All the others leave it out. In our tests on six compounds, our DFT code and VASP differed by 0.01 eV per atom on average in the coupling's effect on the formation energy.", "The hull is built from a list of measured and predicted phases of these elements, in the same method. Most of those were relaxed by a learned potential and then loosely by DFT, which in a few left the potential's cell as it was.", "The energies of the metals with a U, and of O₂, F₂ and Cl₂, each have a shift that is fitted to measured formation enthalpies.", "In our tests on fluorides of Cr and Co, the method favoured the metal's higher valence by about 0.2 eV per metal atom, which bears on the energy above the hull.", "A label such as Co1 counts that element's sites, in the structure's order.", "The formation energy is relative to hcp Tl, Ni's fitted energy, Co's fitted energy and F₂'s fitted energy.", "Our list of phases has no other structure of this formula, so none was compared.", "In our tests on five chlorides and bromides, the gap in r²SCAN with a U was up to 1.5 eV too narrow. We have tested no fluoride, whose gap may be several eV too narrow.", "r²SCAN+U can choose the wrong magnetic order, or give one to a crystal that really has none.", "With a U, an order of the d orbitals can distort a crystal far more than it really does."], "caution": "Some of these results are doubtful; see the notes after them.", "structure": {"cell": {"a": 12.569, "b": 7.296, "c": 7.238, "beta": 125.04}, "sites": [["Tl", "4i", 0.3395, 0, 0.6454], ["Ni", "2a", 0, 0, 0], ["Co", "2c", 0, 0, 0.5], ["Co", "4e", 0.25, 0.25, 0], ["F", "4i", 0.0776, 0, 0.3277], ["F", "4i", 0.3193, 0, 0.0644], ["F", "8j", 0.1256, 0.1987, 0.0655], ["F", "8j", 0.1357, 0.194, 0.6924]], "relaxed_in": "r²SCAN+U (U = 2.4 eV on Ni and 2.3 eV on Co)", "before_relaxation": {"source": "a calculated one from the Alexandria database", "space_group": "R-3m", "cell": {"a": 7.329, "c": 17.722}, "sites": [["Tl", "6c", 0, 0, 0.3654], ["Ni", "3a", 0, 0, 0], ["Co", "9d", 0.5, 0, 0.5], ["F", "18h", 0.1304, 0.8696, 0.1906], ["F", "18h", 0.1353, 0.8647, 0.94]]}}, "values": {"formation_energy_eV_per_atom": -2.189, "energy_above_hull_meV_per_atom": 55, "band_gap_eV": 0.77, "gap_is_direct": false, "least_direct_gap_eV": 1.2, "density_g_per_cm3": 5.33, "volume_Å3_per_atom": 15.1, "magnetic_order": "ferrimagnetic", "kind_of_order_is_decided_in_this_method": true, "net_moment_μB_per_formula_unit": 3.0, "formation_energy_with_spin_orbit_eV_per_atom": -2.165, "band_gap_with_spin_orbit_eV": 0.77, "dimensions_of_bonding": 3, "is_polar": false, "nearest_neighbours_Å": {"Co–F": 1.87, "Ni–F": 1.98, "Tl–F": 2.73}, "neighbours": {"Tl": "6 F at 2.73 to 3.18 Å [3 more F at 3.45 to 3.53 Å]", "Ni": "6 F (2 at 1.98 and 4 at 1.99 Å) [NiF₆ octahedron, angles 86 to 94°]", "Co1": "6 F (2 at 1.98 and 4 at 2.03 Å) [CoF₆ octahedron, angles 85 to 95°]", "Co2": "6 F (2 at 1.87, 2 at 1.91 and 2 at 1.96 Å) [CoF₆ octahedron, angles 86 to 94°]", "F1 and F3": "1 Co at 1.91 to 1.98 Å, 1 Ni at 1.98 to 1.99 Å (Co–F–Ni 132 to 137°) and 1 Tl at 2.73 to 2.89 Å", "F2 and F4": "2 Co at 1.87 to 2.03 Å (137° apart) and 1 Tl at 3.11 to 3.18 Å"}, "shortest_distances_of_other_pairs_Å": {"Ni–Co": 3.62, "Co–Co": 3.64, "Tl–Co": 3.76}, "lowest_mixture_of_other_formulas": [{"formula": "CoF2", "space_group": "P4_2/mnm", "share_of_atoms": 0.5, "formation_energy_eV_per_atom": -2.363, "structure_is_from": "the Materials Project"}, {"formula": "TlF2", "space_group": "C2/c", "share_of_atoms": 0.333, "formation_energy_eV_per_atom": -2.032, "structure_is_from": "OQMD"}, {"formula": "NiF2", "space_group": "P4_2/mnm", "share_of_atoms": 0.167, "formation_energy_eV_per_atom": -2.309, "structure_is_from": "the Materials Project"}], "energy_above_that_mixture_meV_per_atom": 55}, "notes_on_the_results": {"notes": ["The crystal's relaxation began in space group R-3m with 18 atoms in the primitive cell, and didn't keep that symmetry.", "Through its 6 F, Tl shares faces with 3 Co, and corners with 3 Ni. Through its 6 F, Ni shares corners with 6 Tl and 6 Co. Through its 6 F, each Co shares faces with 2 Tl, and corners with 2 Ni and 4 Co (Co–F–Co 137°).", "Occupations of the d shells' natural orbitals, out of 1 for each spin, with U = 2.3 eV on Co and 2.4 eV on Ni: Ni, majority 1.00 × 3, 0.99 × 2 and minority 1.00 × 3, 0.11, 0.10; Co1, majority 1.00 × 3, 0.98 × 2 and minority 1.00 × 2, 0.10, 0.08, 0.04; Co2, majority 1.00 × 3, 0.99 × 2 and minority 1.00, 0.30, 0.21, 0.11 × 2.", "The electrons with a U may settle in several states, and this is the lowest that a search found in this cell. The orbitals with a U have less symmetry than the starting structure, and the atoms were free to follow.", "The band gap runs from the top of the valence bands at the zone-boundary point k = (1, 0, −0.5) in the majority spin to the bottom of the conduction bands at the zone-boundary point k = (1, 0, −0.5) in the other. The least direct gap within one spin lies at the zone-boundary point k = (1, 0, 0). Here k is in the reciprocal axes of the conventional cell."]}, "run_times": {"relaxation_and_ground_state": ["The learned potential PET-OMat, first guess at the structure, which DFT may not use (18 atoms): 8 s on 4 vCPUs (AMD EPYC).", "Our DFT code, r²SCAN+U single point, 2 runs (18 atoms, 50 k-points, spin-polarised): 78 to 81 s each on 4 vCPUs (Intel Xeon).", "Our DFT code, r²SCAN+U search for the lowest filling of the orbitals, 6 runs (18 atoms, 2×2×2 k-mesh, spin-polarised, light settings): 44 s to 15 min each on 4 vCPUs (Intel Xeon), summing to 50 min.", "Our DFT code, r²SCAN+U single point, 24 runs (18 atoms): from 13 s (48 k-points, light settings) to 55 s (48 k-points, spin-polarised) on 4 vCPUs (Intel Xeon), summing to 13 min.", "Our DFT code, r²SCAN+U single point, 23 runs (spin-polarised): from 15 s (18 atoms, 48 k-points, light settings) to 54 s (36 atoms, 24 k-points, light settings) on 16 vCPUs (Intel Xeon), summing to 11 min.", "Our DFT code, r²SCAN+U relaxation, 13 runs (18 atoms, spin-polarised): from 17 s (5×5×5 k-mesh, 2 steps) to 2.1 min (5×5×5 k-mesh, 14 steps) on 16 vCPUs (Intel Xeon), summing to 12 min.", "Our DFT code, r²SCAN+U single point with band energies, 3 runs (18 atoms, spin-polarised): from 20 s (48 k-points, bands at 18 k-points) to 38 s (5×5×5 k-mesh, bands at 144 k-points) on 16 vCPUs (Intel Xeon), summing to 83 s.", "Our DFT code, r²SCAN+U+SOC single point with band energies (18 atoms, 48 k-points, bands at 18 k-points): 42 s on 16 vCPUs (Intel Xeon).", "Together these used 11 vCPU-hours."]}}